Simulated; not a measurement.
{"material": "perovskite SrHfO₃ with 1 La for Sr and 1 K for Sr in 8 formula units, in the lowest arrangement found, stress-free", "wanted": "its permittivity, soft modes and gap, as a capacitor's dielectric", "series": ["perovskite SrMO₃ with 1 La for Sr and 1 K for Sr in 8 formula units, in the lowest arrangement found, stress-free: M changes", "perovskite SrHfO₃ with 1 La for Sr in 8 formula units, made neutral, in the lowest arrangement found, stress-free: what makes it neutral changes", "perovskite SrHfO₃ with 1 La for Sr and 1 M for Sr in 8 formula units, in the lowest arrangement found, stress-free: M changes", "perovskite SrHfO₃ with 1 M for Sr and 1 K for Sr in 8 formula units, in the lowest arrangement found, stress-free: M changes", "perovskite AHfO₃ with 1 La for A and 1 K for A in 8 formula units, in the lowest arrangement found, stress-free: A changes"], "method": "Plane-wave PAW DFT in VASP 6.6.1 (a patched build, r10), at 0 K and without spin, in a neutral periodic cell, Sr₆LaKHf₈O₂₄. It has a cutoff of 600 eV, mostly the GW potentials, a correction for Pulay stress, and 8 k-points, moved a quarter of a step off Γ. The learned potential PET-MAD relaxed all 3 distinct arrangements of the added and missing atoms. It then searched for distortions from 40 shaken starts, and PBEsol relaxed its lowest 3 minima and went on from the lowest. Each functional relaxed the atoms and the lattice itself, and went on downhill wherever a vibration at Γ was unstable, alone or with a strain, whose stiffness was taken from the learned potential. So only distortions with this cell's period were tried. Force constants are by central differences: along all 117 directions in PBEsol, and along the soft and polar ones (19 in r²SCAN+rVV10 and 19 in the LDA) in the others, with PBEsol's between the rest. Optical permittivities and Born charges are by perturbation theory, which VASP doesn't have for meta-GGAs. So each permittivity that is labelled r²SCAN+rVV10 has that functional's structure and forces, but PBEsol's optical part and Born charges on that structure. For fields of 1 MV/cm, the atoms are relaxed at fixed strain under the field's forces on their zero-field Born charges, with the symmetry that the field leaves. Gaps are on a finer mesh through Γ. A hybrid's is for the r²SCAN+rVV10 structure, as PBEsol's gap there plus the hybrid's change from it on a coarse mesh. The dielectric-dependent hybrid is PBE0 with its share of exact exchange set to 1 over PBEsol's mean optical permittivity there.", "definitions": "Permittivities are relative and at fixed strain, for one domain with classical ions at 0 K, and have no part from moving walls, hopping defects or carriers. a, b and c are the conventional axes of the ideal perovskite structure, as this cell deforms them. Where it shears them, values along a, b and c are along the three perpendicular directions that lie nearest to them. A mean is a third of the trace. A numerical range is for every force constant being 0.1 eV/Å² stiffer or softer, and a permittivity is given as over a value where a direction that carries a dipole is too flat to resolve. The permittivity between two fields is the change in electric displacement over the change in field, each applied to the relaxed cell. An axis's soft mode is the lowest transverse vibration that gives at least a tenth of the ions' permittivity along it, or else the one that gives most. Where several give about a tenth, a slight change in the forces can change which that is. A negative frequency is an imaginary one. A polar distortion is one that allows a polarisation which the ions on their ideal sites wouldn't, and may be only a dopant's off-centring. Shifts are from the nearest ideal sites, less the anions' mean shift. Their polarisation has no part from the electrons, and includes that of the atoms that move around a dopant or vacancy, which isn't ferroelectricity. Space groups hold within 0.012 Å, and coordinations are Hoppe's effective ones. A cell's framework is the bonds of the cations on Hf's sites, up to 1.3 times each one's mean length. The cell counts as its phase while it keeps most of the ideal framework's bonds, gains few others, and keeps roughly its shape, so it may be tilted, distorted, or rebuilt around a dopant.", "known_errors": ["Against measurements, where the first method is judged by marks that were set beforehand. In these checks alone, a cell with any polar distortion counts as having a 1/ε of 0, since none of the measured crystals is ferroelectric.", "1/ε of zirconates, hafnates, scandates and like perovskites at room temperature, in r²SCAN+rVV10, PBEsol and the LDA: 22 values are off by a mean 10%, 13% and 11%, or with signs −2.5%, −8% and −2.3% (mark 20%). That passes.", "1/ε between undoped oxides or their axes, in r²SCAN+rVV10, PBEsol and the LDA: 20 changes are off by 23%, 24% and 26% of their mean size (mark 50%); the sign is right in 20, 20 and 20 of 20 (mark 80%). That passes. Scored again afterwards, with each polar cell's own permittivity: 20 changes are off by 24%, 26% and 26% of their mean size; the sign is right in 20, 19 and 20 of 20.", "1/ε with doping or alloying, in rutile, perovskites and MgO, where Al in rutile has only a sign, in r²SCAN+rVV10, PBEsol and the LDA: 7 changes are off by 132%, 122% and 136% of their mean size (mark 50%); the sign is right in 8, 5 and 7 of 10 (mark 80%). That misses. Scored again afterwards, with each polar cell's own permittivity: 7 changes are off by 62%, 72% and 63% of their mean size; the sign is right in 8, 6 and 7 of 10.", "The permittivity in a field has no check against measurements for such oxides.", "Undoped oxides' soft modes at room temperature, in r²SCAN+rVV10, PBEsol and the LDA: 11 values are off by a mean 17%, 27% and 15%, or with signs −14%, −27% and −9% (mark 15%). That misses.", "Undoped oxides' lattice constants at room temperature, in r²SCAN+rVV10, PBEsol and the LDA: 12 values are off by a mean 0.2%, 0.3% and 1.2%, or with signs −0.2%, −0.3% and −1.2% (mark 0.5%). That passes.", "Undoped oxides' optical permittivity, which for the first method is PBEsol's on its structure, in r²SCAN+rVV10, PBEsol and the LDA: 7 values are off by a mean 15%, 16% and 15%, or with signs 15%, 16% and 15% (mark 10%). That misses.", "Undoped oxides' gaps, mostly optical ones, in HSE06, the dielectric-dependent hybrid, r²SCAN+rVV10, PBEsol and the LDA: 18 values are off by a mean 8%, 6%, 29%, 42% and 40%, or with signs −2.6%, 3.0%, −29%, −42% and −40% (mark 10%); 11 changes are off by 38%, 20%, 38%, 48% and 43% of their mean size (mark 50%); the sign is right in 10, 11, 10, 9 and 10 of 11 (mark 80%). That passes.", "A ferroelectric cell's permittivity is that of one frozen domain. So a dopant or strain that makes it more polar can lower it here, and yet raise it at room temperature, by bringing the Curie point nearer. No such permittivity has a check against measurements.", "A finer k-mesh moved a soft mode's force constant by up to 0.1 eV/Å² in rutile, anatase and SrTiO₃, which is about 3% of a permittivity of 100, and 30% of one of 1,000. Equivalent axes can differ by as much. Four cases were repeated whole on finer meshes, which moved their gaps by under 1%.", "In the first 63 repeats in Quantum ESPRESSO, with other potentials, PBEsol's 1/ε differed by a median 3%. Soft crystals differed more: KTaO₃'s permittivity was about 330 here and 2,500 there, and BaO's 109 and 75.", "A doped cell is one arrangement, and not an average over them. So the arrangement, and the cell's shape, can decide the sign of a change, and of a trend with the share.", "The learned potential slightly favours polar forms. Of the first 135 cells that were searched again from another seed, two ended lower, by 1 and 4 meV per formula unit. "], "static_permittivity_along_a_b_c": {"r²SCAN+rVV10": [25.9, 28.8, 27.2], "PBEsol": [27.6, 31.2, 29.9], "LDA": [25.7, 29.0, 28.0]}, "mean_static_permittivity": {"r²SCAN+rVV10": 27.3, "PBEsol": 29.6, "LDA": 27.6}, "principal_static_permittivities": {"r²SCAN+rVV10": [24.9, 27.3, 29.8], "PBEsol": [26.8, 29.9, 31.9], "LDA": [25.2, 28.0, 29.6]}, "optical_permittivity_along_a_b_c": {"PBEsol on the r²SCAN+rVV10 structure": [4.49, 4.48, 4.46], "PBEsol": [4.49, 4.48, 4.46], "LDA": [4.52, 4.5, 4.48]}, "along b (the most polarisable axis in PBEsol)": {"static_permittivity's_numerical_range": {"r²SCAN+rVV10": [28.0, 29.7], "PBEsol": [30.2, 32.4], "LDA": [28.2, 30.0]}, "permittivity_between_fields_of_±1_MV_per_cm": {"r²SCAN+rVV10": 28.7, "PBEsol": 31.1, "LDA": 29.0}, "polarisation_gained_in_each_field_uC_per_cm2": {"r²SCAN+rVV10": [2.45, 2.46], "PBEsol": [2.67, 2.67], "LDA": [2.48, 2.48]}, "energy_stored_in_each_field_J_per_cm3": {"r²SCAN+rVV10": [1.22, 1.23], "PBEsol": [1.33, 1.33], "LDA": [1.24, 1.24]}}, "soft_mode_along_a_b_c_per_cm": {"r²SCAN+rVV10": [217, 217, 205], "PBEsol": [210, 197, 121], "LDA": [215, 202, 128]}, "its_share_of_the_ions'_permittivity": {"r²SCAN+rVV10": [0.18, 0.09, 0.28], "PBEsol": [0.16, 0.1, 0.12], "LDA": [0.11, 0.08, 0.12]}, "the_cell's_lowest_and_highest_optical_vibration_per_cm": {"PBEsol": [64, 811]}, "gap_eV": {"r²SCAN+rVV10": 4.76, "PBEsol": 4.18, "LDA": 4.16, "HSE06": 5.86, "dielectric-dependent hybrid": 6.36}, "dielectric-dependent_hybrid's_share_of_exact_exchange": 0.223, "space_group": {"r²SCAN+rVV10": "Pm, with a polar distortion", "PBEsol": "Pm, with a polar distortion", "LDA": "Pm, with a polar distortion"}, "a_b_c_A": {"r²SCAN+rVV10": [4.084, 4.073, 4.073], "PBEsol": [4.08, 4.07, 4.068], "LDA": [4.047, 4.035, 4.034]}, "angles_deg": {"r²SCAN+rVV10": [90.0, 90.0, 90.3], "PBEsol": [90.0, 90.0, 90.4], "LDA": [90.0, 90.0, 90.4]}, "volume_per_formula_unit_A3": {"r²SCAN+rVV10": 67.75, "PBEsol": 67.55, "LDA": 65.86}, "mean_polar_shift_of_Hf_along_a_b_c_A": {"r²SCAN+rVV10": [-0.013, 0.006, 0.0], "PBEsol": [-0.016, 0.008, 0.0], "LDA": [-0.016, 0.008, 0.0]}, "polarisation_of_the_ions'_shifts_by_formal_charges_uC_per_cm2": {"r²SCAN+rVV10": 3.5, "PBEsol": 4.2, "LDA": 4.3}, "mean_angle_at_the_anions_that_join_octahedra_deg": {"r²SCAN+rVV10": 157.9, "PBEsol": 156.9, "LDA": 156.0}, "what_explains_them_in_r²SCAN+rVV10": {"by_element": {"Sr": {"mean_bond_A": 2.693, "shortest_bond_A": 2.509, "coordination": 8.3, "largest_shift_A": 0.19, "mean_PBEsol_born_charge_along_a_b_c_e": [2.59, 2.48, 2.48]}, "La": {"mean_bond_A": 2.589, "shortest_bond_A": 2.443, "coordination": 8.0, "largest_shift_A": 0.2, "mean_PBEsol_born_charge_along_a_b_c_e": [3.86, 4.23, 3.99]}, "K": {"mean_bond_A": 2.86, "shortest_bond_A": 2.648, "coordination": 9.5, "largest_shift_A": 0.07, "mean_PBEsol_born_charge_along_a_b_c_e": [1.15, 1.24, 1.18]}, "Hf": {"mean_bond_A": 2.077, "shortest_bond_A": 2.045, "coordination": 6.0, "largest_shift_A": 0.04, "mean_PBEsol_born_charge_along_a_b_c_e": [5.69, 5.69, 5.71]}, "O": {"largest_shift_A": 0.5, "mean_PBEsol_born_charge_along_a_b_c_e": [-2.75, -2.75, -2.74]}}, "framework's_bonds": {"ideal": 48, "lost": 0, "new": 0}, "valence_edge": {"over_the_mean_potential_at_the_oxygen_cores_eV": 121.56, "elements'_shares": {"O": 0.95}}, "conduction_edge": {"over_the_mean_potential_at_the_oxygen_cores_eV": 126.32, "elements'_shares": {"Hf": 0.77, "Sr": 0.08, "La": 0.07, "O": 0.07}}}, "changes": {"from": "perovskite SrHfO₃, stress-free", "1000 over the mean static permittivity": {"r²SCAN+rVV10": 0.2, "PBEsol": 0.5, "LDA": 0.2, "methods_agree_on_the_sign": "too close to tell"}, "the permittivity between fields of ±1 MV/cm along the most polarisable axis": {"r²SCAN+rVV10": 0.6, "PBEsol": -0.3, "LDA": -0.2, "methods_agree_on_the_sign": "too close to tell"}, "the gap, in eV": {"r²SCAN+rVV10": -0.02, "PBEsol": 0.0, "LDA": 0.02, "HSE06": 0.0, "dielectric-dependent hybrid": -0.03, "methods_agree_on_the_sign": "too close to tell"}}, "r²SCAN+rVV10_structure": {"cell_A": [[8.168, -0.018, 0.0], [-0.018, 8.146, 0.0], [0.0, 0.0, 8.146]], "fractional_positions": {"Sr": "0.0139 0.9960 0.0000; 0.0112 0.4821 0.0000; 0.9887 0.5149 0.5000; 0.5080 0.9835 0.0000; 0.4904 0.0095 0.5000; 0.4829 0.5140 0.5000", "La": "0.9799 0.0130 0.5000", "K": "0.5078 0.4940 0.0000", "Hf": "0.2515 0.2499 0.2492; 0.2515 0.2499 0.7508; 0.2493 0.7507 0.2488; 0.2493 0.7507 0.7512; 0.7475 0.2526 0.2488; 0.7475 0.2526 0.7512; 0.7488 0.7482 0.2489; 0.7488 0.7482 0.7511", "O": "0.2613 0.2818 0.0000; 0.0000 0.2121 0.2256; 0.2821 0.0001 0.2124; 0.2153 0.1989 0.5000; 0.0000 0.2121 0.7744; 0.2821 0.0001 0.7876; 0.2009 0.7252 0.0000; 0.9996 0.7913 0.2912; 0.2187 0.4999 0.2874; 0.2799 0.7811 0.5000; 0.9996 0.7913 0.7088; 0.2187 0.4999 0.7126; 0.7210 0.2104 0.0000; 0.5003 0.2753 0.2938; 0.7283 0.0002 0.2966; 0.7970 0.2726 0.5000; 0.5003 0.2753 0.7062; 0.7283 0.0002 0.7034; 0.7759 0.7942 0.0000; 0.4999 0.7308 0.2271; 0.7934 0.5001 0.2208; 0.7268 0.7063 0.5000; 0.4999 0.7308 0.7729; 0.7934 0.5001 0.7792"}}, "run_times": ["a search with the learned potential PET-MAD (40 atoms): 226 s on 16 vCPUs (AMD EPYC).", "PBEsol relaxation in VASP, 4 runs (40 atoms): 270 to 532 s each on 32 vCPUs (AMD EPYC, Intel Xeon).", "PBEsol forces on displaced atoms in VASP, 8 runs (40 atoms): 1,402 to 2,541 s each on 32 vCPUs (AMD EPYC, Intel Xeon).", "r²SCAN+rVV10 relaxation in VASP (40 atoms): 1,474 s on 32 vCPUs (AMD EPYC).", "PBEsol permittivity and Born charges by perturbation theory in VASP, 2 runs (40 atoms): 1,365 to 1,816 s each on 32 vCPUs (AMD EPYC).", "r²SCAN+rVV10 forces on displaced atoms in VASP, 6 runs (40 atoms): 859 to 1,409 s each on 32 vCPUs (AMD EPYC, Intel Xeon).", "r²SCAN+rVV10 relaxation under constant forces in VASP, 3 runs (40 atoms): 901 to 1,462 s each on 32 vCPUs (AMD EPYC, Intel Xeon).", "r²SCAN+rVV10 levels on a fine mesh in VASP (40 atoms): 731 s on 32 vCPUs (AMD EPYC).", "PBEsol relaxation under constant forces in VASP, 2 runs (40 atoms): 403 to 404 s each on 32 vCPUs (AMD EPYC).", "PBEsol levels on a fine mesh in VASP, 2 runs (40 atoms): 431 to 877 s each on 32 vCPUs (AMD EPYC, Intel Xeon).", "LDA relaxation in VASP (40 atoms): 995 s on 32 vCPUs (AMD EPYC).", "LDA forces on displaced atoms in VASP, 3 runs (40 atoms): 375 to 855 s each on 32 vCPUs (AMD EPYC, Intel Xeon).", "LDA permittivity and Born charges by perturbation theory in VASP (40 atoms): 1,738 s on 32 vCPUs (AMD EPYC).", "LDA relaxation under constant forces in VASP, 2 runs (40 atoms): 317 to 455 s each on 32 vCPUs (AMD EPYC).", "LDA levels on a fine mesh in VASP (40 atoms): 588 s on 32 vCPUs (AMD EPYC).", "HSE06 single point in VASP (40 atoms): 1,282 s on 32 vCPUs (AMD EPYC).", "dielectric-dependent hybrid single point in VASP (40 atoms): 1,508 s on 32 vCPUs (AMD EPYC)."]}